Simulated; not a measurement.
{"formula": "Ba2Bi3", "space_group": "Immm", "property": "plasma frequency and Fermi velocity", "method": {"name": "r²SCAN+rVV10", "program": "The DFT code and BoltzTraP2 26.3.1", "known_error": "In our tests on 28 metals, its plasma frequencies missed the measured ones by 13% in the median and were mostly too high, most of all in the magnets Fe and FeSn, at 1.7 and 2.6 times the measured."}, "notes": ["BoltzTraP2 interpolated the bands from 1408 irreducible k-points. The sums over the Fermi surface are at 300 K, without spin–orbit coupling. The plasma frequency is Drude's, unscreened. All electrons are taken to have one mean free path λ, which isn't calculated. Correlations that make electrons heavier are left out."], "caution": "The crystal's structure or ground state is in some doubt; see the notes after the results.", "values": {"plasma_frequency_eV": 3.73, "rms_fermi_velocity_1e5_m_per_s": 6.68, "resistivity_times_mean_free_path_1e-16_ohm_m2": 26.9, "lowest_plasma_frequency_eV": 1.04, "highest_plasma_frequency_eV": 5.7, "resistivity_times_mean_free_path_along_best_axis_1e-16_ohm_m2": 12.7, "resistivity_times_mean_free_path_along_worst_axis_1e-16_ohm_m2": 188}, "structure": {"cell": {"a": 4.79, "b": 7.908, "c": 10.165}, "sites": [["Ba", "4i", 0, 0, 0.2766], ["Bi", "2b", 0, 0.5, 0.5], ["Bi", "4g", 0, 0.2955, 0]], "relaxed_in": "r²SCAN+rVV10", "starting_structure": "a measured one from the Crystallography Open Database"}, "ground_state": {"method": "r²SCAN+rVV10", "program": "dft", "energy_above_hull_meV_per_atom": 0, "magnetic_order": "none"}, "notes_on_the_results": {"notes": ["The plasma frequency is 5.70 eV along b, 2.86 along a and 1.04 along c, with a root mean square of 3.73.", "The resistivity times λ is 12.7 × 10⁻¹⁶ Ω m² along b, 36.1 along a and 188 along c, with a harmonic mean of 26.9.", "The remaining notes are on the crystal's structure and ground state.", "Learned potentials relaxed some other structures of this formula and put them higher, and DFT didn't calculate them, so one may still be lower."]}, "run_times": {"this_property": ["r²SCAN+rVV10 single point with band energies (5 atoms, 256 k-points, bands at 71 k-points): 22 s on 4 vCPUs (Intel Xeon).", "r²SCAN+rVV10 single point with band energies, 6 runs (5 atoms, 256 k-points): from 6 s (bands at 200 k-points) to 33 s (bands at 450 k-points) on 16 vCPUs, summing to 94 s.", "BoltzTraP2, band interpolation and Boltzmann transport, 4 runs (5 atoms, 3 bands): from 7 s (71 irreducible k-points) to 14 s (1,408 irreducible k-points) on 4 vCPUs (Intel Xeon), summing to 39 s.", "Together these used 29 vCPU-minutes."]}}